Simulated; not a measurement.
{"formula": "CsPu2Br5", "space_group": "Immm", "property": "refractive index and optical absorption", "method": {"name": "r²SCAN+rVV10 by independent particles, moved to HSE06's gap, without excitons, local fields, phonons or spin–orbit coupling", "program": "dft"}, "notes": ["The remaining notes are on the crystal's structure and ground state.", "A partly filled 5f shell has several states in r²SCAN, and a calculation can end in one that is up to 0.1 eV per atom above the lowest, with another gap and another ranking of the magnetic orders. In our tests, r²SCAN's volumes for metals with moments on plutonium ran from 6% too small to 10% too large. In our tests, r²SCAN put plutonium's dihalides, Pu₂Cl₅ and Pu₂Br₅ 50 to 150 meV per atom below mixtures of the metal and the trihalide. That is doubtful, since a study of the phase diagram of Pu and PuCl₃ found no lower chloride (Los Alamos report LADC-5728).", "The ground state's moments on plutonium are the spins alone, without the orbital moments that spin–orbit coupling brings. The real moments on plutonium, and their order, may be quite different, and in many such metals they vanish.", "r²SCAN puts the filled 5f levels of plutonium too high and the empty ones too low, so the real gap may be much wider than r²SCAN's, as it was by 1.5 to 2 eV in our tests of three dioxides.", "r²SCAN+rVV10 can choose the wrong magnetic order, or give one to a crystal that really has none."], "caution": "Some of these results are doubtful; see the notes after them.", "structure": {"cell": {"a": 4.466, "b": 7.626, "c": 15.776}, "sites": [["Cs", "2a", 0, 0, 0], ["Pu", "4j", 0.5, 0, 0.3106], ["Br", "2d", 0.5, 0, 0.5], ["Br", "8l", 0, 0.263, 0.347]], "relaxed_in": "r²SCAN+rVV10", "starting_structure": "a calculated one from the Alexandria database"}, "values": {"refractive_index_at_589_nm": null, "onset_of_direct_absorption_at_1_per_μm_eV": null}, "ground_state": {"method": "r²SCAN+rVV10", "program": "dft", "energy_above_hull_meV_per_atom": 0, "magnetic_order": "ferromagnetic", "kind_of_order_is_decided_in_this_method": false}, "notes_on_the_results": {"notes": ["The unshifted direct gap is under 0.15 eV. The dipoles grow as one over that gap, and a shift doesn't shrink them, so the absorption near the edge can be far too high. So none of the figures in these notes is given as a value.", "Optical spectrum by independent particles, in the DFT code with r²SCAN+rVV10, without excitons, local fields, phonons or spin–orbit coupling. Every transition is moved up by 1.07 eV, which makes the least direct gap 1.20 eV, as in HSE06. The band gap in HSE06 is 1.10 eV, and without phonons nothing is absorbed between the two.", "The transition across r²SCAN+rVV10's least direct gap, at Γ, is weak: its Kane energy 2|p|²/m is 0.02 eV, as a mean over polarisations (0.06 along a, 0.00 along b and 0.00 along c). No transition at that point up to 3.0 eV higher has a mean Kane energy of 1 eV.", "Averaged over polarisations, absorption reaches 1 per μm (10⁴ cm⁻¹) at 1.23 eV, which is 0.12 eV above the band gap of 1.10 eV, and 10 per μm at 1.43 eV. At 589 nm (2.10 eV) it is 19 per μm.", "Some polarisation reaches 1 per μm at 1.21 eV, and at 1.40 eV all of them do, a spread of 0.19 eV. By axis, it is first reached at 1.21 eV along a, 1.30 eV along b and 1.40 eV along c.", "Up to 8 eV, the mean ε₂, smoothed by 0.1 eV, has peaks of 6.6 at 1.7 eV and 1.3 at 4.0 eV.", "With the ions held, the mean permittivity is 5.68 in the static limit, for a long-wave index of 2.38 and a birefringence of 0.495. At 589 nm the mean refractive index is 1.75 (1.64 along a, 1.97 along b and 1.82 along c), with a birefringence of 0.326. That photon's energy lies above the direct gap, so the index there is the real part of a complex one, and can change fast with the wavelength. The mean index doesn't rise from 656 nm to 486, where it is 1.76 and 1.59, so it has no Abbe number.", "Sunlight (AM1.5G) offers 44.2 mA/cm² above the band gap of 1.10 eV, of which a film 500 nm thick on a mirror, with no reflection at its front, absorbs 39.0 by direct transitions. With only the radiative loss of a perfect absorber with that gap, the film's efficiency would be 29.0%.", "The shift exceeds the gap that it corrects, so the strength of the absorption near the edge is uncertain. In a magnet one shift for all transitions is crude, and those within an ion's own shell, which colour many such crystals, are missing. With Pu, spin–orbit coupling could lower the edge by anything from almost nothing to about 1.2 eV, and no value from this spectrum is corrected for that. If p, d or f levels of Pu form a band edge, spin–orbit coupling mixes them, which can brighten a weak or forbidden transition, though not one that parity forbids, and can shrink the spread between polarisations. r²SCAN+rVV10 misplaces the f levels of Pu, so the transitions from or to them are unreliable.", "The remaining notes are on the crystal's structure and ground state.", "The magnetic order is undecided, since the lowest states are too close to rank with confidence.", "The gap depends on the order: in r²SCAN+rVV10 and on the same k-points, another state, with opposed spins and no net moment, has a gap of 0.22 eV."], "on_the_method": {"known_error": "Our tests don't cover a spectrum that fails its checks."}}, "run_times": {"this_property": ["HSE06 single point with band energies, 2 runs (8 atoms, 36 k-points, bands at 8 k-points, spin-polarised): 4.5 to 4.8 min each on 16 vCPUs (Intel Xeon).", "PBEsol+U single point, 2 runs (8 atoms, 15 k-points, spin-polarised): 4 s each on 4 vCPUs (AMD EPYC).", "PBEsol+U search for the lowest filling of the orbitals (8 atoms, 15 k-points, spin-polarised, light settings): 7 s on 4 vCPUs (AMD EPYC).", "r²SCAN+rVV10 single point with independent-particle optics, 2 runs (8 atoms, 400 k-points, spin-polarised): 69 s (1 k-point for the optics, 36 empty bands) and 7.5 min (71 empty bands, k·p interpolation between the k-points) on 16 vCPUs (Intel Xeon).", "Together these used 4.8 vCPU-hours."]}}